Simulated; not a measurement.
{"formula": "MnInAlSe4", "space_group": "I-4", "property": "dielectric response", "method": {"name": "r²SCAN+rVV10 finite displacements for the vibrations and the Born charges, by forces and Berry phases, and HSE06 perturbation theory for the electronic permittivity, at 0 K, in its magnetic order and averaged over that order's domains", "program": "dft", "known_error": "In our tests of this method on magnetic insulators in which HSE06 gave a value, most of them with a U, the electronic permittivity was typically 5% from the measured one (12 crystals, whose mean errors reached 10%), and the static one typically 7% (15, many measured at room temperature, whose mean errors reached 21%)."}, "notes": ["Perturbation theory here doesn't take r²SCAN with spin, so the electronic permittivity is HSE06's, on the same structure.", "The indices and the reflectance, at normal incidence, hold well below the gap and above the vibrations, and the polarisability is by Clausius and Mossotti's relation. A single permittivity is a mean over directions, and the single index and the reflectance follow from the mean electronic permittivity. The principal indices are listed lowest first, and the birefringence is their spread.", "Tensors have x along a and y in the plane of a and b, and a Born tensor is that of the atom at its site's listed position, with a row for each direction of the field.", "The listed frequencies are harmonic, at Γ and transverse, with each degenerate set given once. Stability away from Γ wasn't calculated.", "The static permittivity is for a cell that keeps its shape, so it leaves out any part from a piezoelectric strain.", "The remaining notes are on the crystal's structure and ground state.", "Without a U, the gap in r²SCAN+rVV10 of a compound with moments on an open d shell can be several times too narrow.", "r²SCAN+rVV10 can choose the wrong magnetic order, or give one to a crystal that really has none."], "structure": {"cell": {"a": 5.818, "c": 10.932}, "sites": [["Mn", "2a", 0, 0, 0], ["In", "2b", 0, 0, 0.5], ["Al", "2c", 0, 0.5, 0.25], ["Se", "8g", 0.2473, 0.2433, 0.1401]], "relaxed_in": "r²SCAN+rVV10", "starting_structure": "a calculated one, made by putting other elements into a structure from the Materials Project or the Crystallography Open Database and relaxing it with the learned potential PET-OMat"}, "values": {"static_permittivity": 8.6, "electronic_permittivity": 5.75, "ionic_permittivity": 2.85, "refractive_index": 2.4, "principal_refractive_indices": [2.396, 2.396, 2.4], "birefringence": 0.005, "reflectance_below_the_gap": 0.169, "electronic_polarisability_Å3_per_formula_unit": 27.1, "static_permittivity_tensor": [[8.55, 0, 0], [0, 8.55, 0], [0, 0, 8.71]], "electronic_permittivity_tensor": [[5.74, 0, 0], [0, 5.74, 0], [0, 0, 5.76]], "born_charges_e": [{"site": "Mn", "mean": 1.91, "tensor": [[2.02, -0.26, 0], [0.26, 2.02, 0], [0, 0, 1.69]]}, {"site": "In", "mean": 2.81, "tensor": [[2.87, 0.35, 0], [-0.35, 2.87, 0], [0, 0, 2.71]]}, {"site": "Al", "mean": 2.49, "tensor": [[2.3, -0.37, 0], [0.37, 2.3, 0], [0, 0, 2.85]]}, {"site": "Se", "mean": -1.8, "tensor": [[-1.88, -0.3, 0.39], [-0.44, -1.71, -0.46], [0.48, -0.49, -1.81]]}], "infrared_active_frequencies_cm-1": [69, 77, 98, 125, 203, 211, 214, 233, 316, 365], "permittivity_that_each_adds": [0.42, 0.13, 0.15, 0.07, 0.12, 0.43, 0.82, 0.06, 0.3, 0.36], "other_optical_frequencies_cm-1": [130, 175, 203], "highest_polar_longitudinal_frequency_cm-1": 384}, "ground_state": {"method": "r²SCAN+rVV10", "program": "dft", "energy_above_hull_meV_per_atom": 0, "magnetic_order": "antiferromagnetic"}, "notes_on_the_results": {"notes": ["Of the 2.85 that the ions add to the mean permittivity, 0.82 comes from the vibration at 214 cm⁻¹ (kinetic energy 54% Se and 38% Mn), 0.43 from that at 211 cm⁻¹ (44% Se, 38% In and 18% Mn) and 0.42 from that at 69 cm⁻¹ (70% Se, 18% In and 10% Mn). The polar vibrations' mean frequency, weighted by what each adds and taken over inverse squares, is 130 cm⁻¹.", "The lowest optical vibration's kinetic energy is 70% Se, 18% In and 10% Mn, and the highest one's 84% Al and 16% Se.", "For comparison, the crystal was relaxed again and calculated wholly in PBEsol, with a U of 3.9 eV on Mn, without dispersion forces. Its volume there is 0.2% larger. Its gap on the k-mesh is then 1.63 eV. That gives a mean electronic permittivity of 6.71 and a static one of 9.60, with the lowest vibration at 66 cm⁻¹. That relaxation, and any run in PBEsol with phonons or Berry phases, count in this record's times, but not in its values."]}, "run_times": {"this_property": ["r²SCAN+rVV10 finite-difference Γ-point phonons with their ground state (14 atoms, 60 k-points, spin-polarised): 18 min on 16 vCPUs (AMD EPYC).", "r²SCAN+rVV10 single point with Berry-phase polarisation, 43 runs (14 atoms, 75 k-points, spin-polarised): 21 to 41 s each on 16 vCPUs, summing to 22 min.", "HSE06 single point (14 atoms, 18 k-points, spin-polarised): 60 s on 16 vCPUs (AMD EPYC).", "HSE06 DFPT permittivity and Born charges with their ground state (14 atoms, 18 k-points, further k-points of its own for the field's response, spin-polarised): 19 min on 32 vCPUs (AMD EPYC).", "PBEsol+U single point (14 atoms, 32 k-points, spin-polarised): 31 s on 4 vCPUs (AMD EPYC).", "PBEsol+U single point (14 atoms, 126 k-points, spin-polarised): 23 s on 16 vCPUs (AMD EPYC).", "PBEsol+U relaxation (14 atoms, 32 k-points, spin-polarised, 5 steps): 15 s on 16 vCPUs (AMD EPYC).", "PBEsol+U single point with band energies, 2 runs (14 atoms, 126 k-points, spin-polarised): 33 s (bands at 7 k-points) and 64 s (bands at 116 k-points) on 16 vCPUs (AMD EPYC).", "PBEsol+U DFPT Γ-point phonons, permittivity and Born charges with their ground state (14 atoms, 60 k-points, further k-points of its own for the field's response, spin-polarised): 6.2 min on 16 vCPUs (AMD EPYC).", "Together these used 23 vCPU-hours."]}}